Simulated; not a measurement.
{"formula": "Ca6Al7O16", "space_group": "I-43d", "property": "vacancy", "of": {"defect": "Ca vacancy", "charge": 0}, "method": {"name": "r²SCAN supercell, relaxed in a fixed cell", "program": "dft", "known_error": "In 25 pure metals the vacancy's energy was 0.3 eV from the measured one on average and up to 1.1 eV off; no alloy or metallic compound was checked, and of magnetic compounds only two oxides, whose O vacancies were 0.3 and 0.9 eV too high."}, "notes": ["It is in a supercell of 58 atoms that repeats every 10.4 Å.", "Its cell was run without spin, so no moment was looked for. The defect shifts the Fermi level of so small a cell, so the energy can lie 0.5 eV above a lone defect's.", "In the compound the chemical potential of Ca is at most its element's, and wherever it is lower, the vacancy costs less by as much."], "values": {"formation_energy_with_its_atom_put_in_its_element_eV": 1.71, "the_same_with_no_atom_moved_eV": 3.65, "element_as": "fcc Ca (space group Fm-3m)", "change_of_net_moment_muB": null}, "structure": {"cell": {"a": 11.996}, "sites": [["Ca", "24d", 0.1119, 0, 0.25], ["Al", "12a", 0.375, 0, 0.25], ["Al", "16c", 0.233, 0.233, 0.233], ["O", "16c", 0.0661, 0.0661, 0.0661], ["O", "48e", 0.0353, 0.0558, 0.65]], "relaxed_in": "r²SCAN", "starting_structure": "a calculated one from the Materials Project"}, "ground_state": {"method": "r²SCAN", "program": "dft", "energy_above_hull_meV_per_atom": 0, "magnetic_order": "none"}, "notes_on_the_results": {"notes": ["Relaxing moves the nearest atoms: 6 O by 0.13 to 0.48 Å outwards.", "A learned potential (PET-OMat) gave DFT its first guess, and found no other low minimum by pushing the atoms around this vacancy. From the undistorted crystal, DFT reached the same energy.", "The remaining notes are on the crystal's structure and ground state.", "The ground state's Fermi level lies about 0.9 eV above a gap of about 4.0 eV, with 2 electrons between them for every 58 atoms."]}, "run_times": {"this_property": ["The learned potential PET-OMat, relaxations of a supercell with a vacancy (57 atoms, 1 defect position): 48 s on 16 vCPUs (AMD EPYC).", "r²SCAN relaxation in a fixed cell, 3 runs (3×3×3 k-mesh): from 27 s (57 atoms, 5 steps) to 39 s (57 atoms, 6 steps) on 16 vCPUs (AMD EPYC), summing to 1.7 min.", "r²SCAN single point, 3 runs: from 22 s (57 atoms, 3×3×3 k-mesh) to 2.0 min (57 atoms, 6×6×6 k-mesh) on 16 vCPUs (AMD EPYC), summing to 3.0 min.", "r²SCAN single point (58 atoms, 3×3×3 k-mesh): 25 s on 4 vCPUs (AMD EPYC).", "Together these used 89 vCPU-minutes.", "Its runs, timed or not, include those on the perfect crystal, but not any shared ones behind its element's energy."]}}